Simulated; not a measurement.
{"formula": "CsRbNpF6", "space_group": "P-31c", "property": "magnetic ordering temperature, exchange couplings and magnons", "method": {"name": "r²SCAN+U (U = 1 eV on Np) fit to collinear orders' energies, with a classical Monte Carlo", "program": "The DFT code and UppASD 6.0.2", "known_error": "Our tests had too few crystals with such spins to give its error."}, "notes": ["These values belong to the calculated collinear order, which may well not be the real one, and another order would have others.", "The couplings are from the energies of collinear orders, with the relaxed crystal held. 9 runs were made, in cells of up to 36 atoms. The k-meshes have 12 to 24 points.", "The remaining notes are on the crystal's structure and ground state.", "The ground state's moments on neptunium are the spins alone, without the orbital moments that spin–orbit coupling brings. The real moments on neptunium, and their order, may be quite different, or they may vanish.", "With spin–orbit coupling a gap in r²SCAN+U is usually too narrow, so it needn't be nearer the real one than the gap without.", "r²SCAN+U can choose the wrong magnetic order, or give one to a crystal that really has none."], "caution": "Some of these results are doubtful; see the notes after them.", "values": {"curie_temperature_K": null}, "structure": {"cell": {"a": 6.948, "c": 10.71}, "sites": [["Cs", "2b", 0, 0, 0], ["Rb", "2c", "1/3", "2/3", 0.25], ["Np", "2d", "2/3", "1/3", 0.25], ["F", "12i", 0.0672, 0.4062, 0.6402]], "relaxed_in": "r²SCAN+U (U = 1 eV on Np)", "starting_structure": "a calculated one from the Alexandria database"}, "ground_state": {"method": "r²SCAN+U", "program": "dft", "energy_above_hull_meV_per_atom": 51, "magnetic_order": "ferromagnetic", "kind_of_order_is_decided_in_this_method": false}, "notes_on_the_results": {"notes": ["The fit is too poor for any of the figures below to be given as a value. Such a misfit comes from couplings of more than two spins, from orbitals that are filled differently in different orders, or from longer couplings than could be fitted.", "They are fitted to E = −Σ J e·e over pairs of unit vectors, so a positive J favours parallel spins. There are 2 couplings, out to 6.9 Å, which take in those of longer bonds. The fit misses the energies by 0.00 meV per spin, where those energies span 0.00 meV per spin. The spins are Np 3.0 μB, by the orders' net moments. Spin–orbit coupling is left out, and the functional describes the f moments of Np badly, so what follows may be far from the truth.", "No coupling reaches 0.01 meV, so its spins are as good as free, and there are no values.", "The remaining notes are on the crystal's structure and ground state.", "The magnetic order is undecided, since the lowest states are too close to rank with confidence."]}, "run_times": {"this_property": ["r²SCAN+U single point, 3 runs (spin-polarised): from 55 s (18 atoms, 24 k-points) to 1.8 min (36 atoms, 12 k-points) on 4 vCPUs (Intel Xeon), summing to 3.7 min.", "r²SCAN+U single point, 6 runs (36 atoms, 12 k-points, spin-polarised): 24 to 61 s each on 16 vCPUs (Intel Xeon), summing to 4.2 min.", "Together these used 82 vCPU-minutes."]}}